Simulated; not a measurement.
{"formula": "PdAu3I8", "space_group": "C2/m", "property": "Bader charges", "method": {"name": "r²SCAN+rVV10, with Bader's analysis of the density", "program": "our DFT code", "known_error": "In our tests on over 100 crystals, our DFT code's and VASP's mean charges of an element differed by 0.01 e in the median, and by about 0.3 e at most, in perchlorates, where our DFT code's match a calculation with all the electrons."}, "notes": ["A Bader charge is not an oxidation state: in a salt it's usually smaller, and in an alloy it also counts how the atoms share the space.", "Our own script averages the atoms' charges, and gives any maximum of the density on a bond between two like atoms of a non-metal or metalloid to those atoms.", "Electrons between the atoms, as in an electride, count as an atom's unless the density has a maximum there.", "The values leave out spin–orbit coupling."], "caution": "The crystal's structure or ground state is in some doubt; see the notes after the results.", "values": {"mean_charges_e": {"Pd": 0.18, "Au": 0.13, "I": -0.07}, "mean_basin_volumes_Å3": {"Pd": 20.4, "Au": 23.9, "I": 40.1}}, "structure": {"cell": {"a": 15.789, "b": 7.869, "c": 7.51, "beta": 117.62}, "sites": [["Pd", "2a", 0, 0, 0], ["Au", "2b", 0, 0.5, 0], ["Au", "4f", 0.25, 0.25, 0.5], ["I", "4i", 0.2435, 0, 0.7461], ["I", "4i", 0.2646, 0, 0.2632], ["I", "8j", -0.0093, 0.2375, 0.2337]], "relaxed_in": "r²SCAN+rVV10", "starting_structure": "a calculated one from the Alexandria database"}, "ground_state": {"method": "r²SCAN+rVV10", "program": "our DFT code", "energy_above_hull_meV_per_atom": 30, "magnetic_order": "none"}, "notes_on_the_results": {"notes": ["The remaining notes are on the crystal's structure and ground state.", "In our runs, under 1% of the halogen-rich crystals that began from a measured structure were metals without moments. So the real crystal may distort, split its valences or take moments, and have a gap, though HSE06 seldom opened one in such a metal's own structure."]}, "run_times": {"this_property": ["Our DFT code, r²SCAN+rVV10 single point with Bader charges (12 atoms, 245 k-points): 46 s on 16 vCPUs (Intel Xeon)."]}}